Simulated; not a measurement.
{"formula": "Cu2InGaTe4", "space_group": "I-4", "property": "quasiparticle band gap", "method": {"name": "G₀W₀ from r²SCAN with the DFT code's correction for the incomplete basis, without phonons or spin–orbit coupling, but for the values that name the coupling", "program": "The DFT code, with the basis correction from", "known_error": "In our tests on 40 compounds of Cu, G₀W₀ from r²SCAN with the basis correction and the self-energy's diagonal alone missed 26 measured band gaps by 0.3 eV on average (by 14% in the median) and by 0.8 at worst, and was too wide in 6 and too narrow in 20. It lay from 0.19 eV below to 0.78 eV above the 14 measured optical gaps, which excitons can lower, and differed from them by 7% in the median. Spin–orbit coupling was included in those tests."}, "notes": ["For the gap with spin–orbit coupling, each band edge is moved as the coupling moves it in r²SCAN."], "values": {"band_gap_eV": 1.2, "gap_type": "direct", "valence_top_at": "Γ", "conduction_bottom_at": "Γ", "least_direct_gap_eV": 1.2, "numerical_error_eV": 0.25, "quasiparticle_weight_at_valence_top": 0.72, "quasiparticle_weight_at_conduction_bottom": 0.77, "gap_between_the_same_states_in_r²SCAN_eV": 0.66, "gap_between_the_same_states_with_bare_exchange_eV": 7.5, "band_gap_with_spin_orbit_eV": 1.01, "least_direct_gap_with_spin_orbit_eV": 1.01}, "measured": ["Measured on InGa(CuTe2)2 (alloy, I-42d): band gap 1.27 eV (film, optical absorption)."], "structure": {"cell": {"a": 6.096, "c": 12.202}, "sites": [["Cu", "2a", 0, 0, 0], ["Cu", "2c", 0, 0.5, 0.25], ["In", "2b", 0, 0, 0.5], ["Ga", "2d", 0, 0.5, 0.75], ["Te", "8g", 0.2273, 0.2377, 0.1299]], "relaxed_in": "r²SCAN+rVV10", "starting_structure": "a calculated one from the Materials Project"}, "ground_state": {"method": "r²SCAN+rVV10", "program": "dft", "energy_above_hull_meV_per_atom": 4, "band_gap_eV": 0.64, "band_gap_with_spin_orbit_eV": 0.45, "magnetic_order": "none"}, "notes_on_the_results": {"notes": ["G₀W₀ starts from r²SCAN without rVV10, whose gap on this structure is 0.66 eV.", "On 64 k-points, with the screening and the empty bands cut off at 100 eV, G₀W₀'s gap is an unconverged 0.93 eV between the final edge states. Extrapolating the mesh, from 32 and 64 points, changes that by +0.05 eV. The DFT code's own correction for the incomplete basis, taken from two further runs on that finer mesh, one without it and one with it and with the program's own choice of bands and screening cutoff, changes it by +0.23 eV. The numerical error is about ±0.25 eV, mostly from the basis. The basis's share of that error isn't measured for this crystal, but is taken as 40% of the correction, and at least 0.25 eV.", "The compact d levels of Cu converge very slowly with the basis in GW, so where they form a band edge, the gap rests on the DFT code's correction for that basis, and may be off by a few tenths of an eV.", "As is usual, this G₀W₀ takes only the self-energy's diagonal, and linearises the quasiparticle equation. The weights Z are from the runs without the basis correction.", "The DFT code gives the quasiparticle levels and their correction for the basis, and our own scripts extrapolate them in k-points and interpolate them onto a denser mesh of k-points."]}, "run_times": {"this_property": ["G₀W₀@r²SCAN quasiparticle energies with their ground state, 2 runs (8 atoms, 579 bands, 100 eV screening cutoff): 19 s (32 k-points) and 36 s (4×4×4 k-mesh) on 16 vCPUs (AMD EPYC).", "r²SCAN+rVV10 single point with band energies (8 atoms, 5×5×5 k-mesh, bands at 11 k-points): 9 s on 4 vCPUs (Intel Xeon 6975P-C).", "G₀W₀@r²SCAN quasiparticle energies without the basis correction, with their ground state (8 atoms, 4×4×4 k-mesh, 579 bands, 100 eV screening cutoff): 1.7 min on 4 vCPUs (AMD EPYC).", "G₀W₀@r²SCAN quasiparticle energies with the basis correction, with their ground state (8 atoms, 4×4×4 k-mesh, 364 bands, 100 eV screening cutoff): 98 s on 4 vCPUs (AMD EPYC).", "r²SCAN single point, 2 runs (8 atoms): 5 s (4×4×4 k-mesh) and 12 s (200 k-points) on 4 vCPUs (AMD EPYC 9R45).", "r²SCAN single point with band energies, 2 runs (8 atoms, 5×5×5 k-mesh): 9 s (bands at 3 k-points) and 25 s (bands at 97 k-points) on 4 vCPUs (Intel Xeon 6975P-C).", "r²SCAN+SOC single point with band energies (8 atoms, 75 k-points, with a search for the band edges over many further k-points): 4 s on one H100 GPU.", "Together these used 32 vCPU-minutes and 4 s of an H100."]}}